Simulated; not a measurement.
{"formula": "Y4Te3S", "space_group": "R-3m", "property": "plasma frequency and Fermi velocity", "method": {"name": "r²SCAN+rVV10", "program": "The DFT code and BoltzTraP2 26.3.1", "known_error": "In our tests on 28 metals, its plasma frequencies missed the measured ones by 13% in the median and were mostly too high, most of all in the magnets Fe and FeSn, at 1.7 and 2.6 times the measured."}, "notes": ["BoltzTraP2 interpolated the bands from 1909 irreducible k-points. The sums over the Fermi surface are at 300 K, without spin–orbit coupling. The plasma frequency is Drude's, unscreened. All electrons are taken to have one mean free path λ, which isn't calculated. Correlations that make electrons heavier are left out."], "structure": {"cell": {"a": 4.187, "c": 42.46}, "sites": [["Y", "6c", 0, 0, 0.1349], ["Y", "6c", 0, 0, 0.3755], ["Te", "3a", 0, 0, 0], ["Te", "6c", 0, 0, 0.2456], ["S", "3b", 0, 0, 0.5]], "relaxed_in": "r²SCAN+rVV10", "starting_structure": "a calculated one from the Alexandria database"}, "values": {"plasma_frequency_eV": 2.69, "rms_fermi_velocity_1e5_m_per_s": 4.36, "resistivity_times_mean_free_path_1e-16_ohm_m2": 32.2, "lowest_plasma_frequency_eV": 2.01, "highest_plasma_frequency_eV": 2.98, "resistivity_times_mean_free_path_along_best_axis_1e-16_ohm_m2": 27.5, "resistivity_times_mean_free_path_along_worst_axis_1e-16_ohm_m2": 49.0}, "ground_state": {"method": "r²SCAN+rVV10", "program": "dft", "energy_above_hull_meV_per_atom": 55, "magnetic_order": "none"}, "notes_on_the_results": {"notes": ["The plasma frequency is 2.98 eV in the ab plane and 2.01 along c, with a root mean square of 2.69. On their own k-mesh, these sums have 0.39 states per eV and atom at the Fermi level.", "The resistivity times λ is 27.5 × 10⁻¹⁶ Ω m² in the ab plane and 49.0 along c, with a harmonic mean of 32.2."]}, "run_times": {"this_property": ["r²SCAN+rVV10 single point with band energies (8 atoms, 256 k-points, bands at 49 k-points): 9 s on 4 vCPUs (AMD EPYC).", "r²SCAN+rVV10 single point with band energies, 8 runs (8 atoms, 256 k-points): from 7 s (bands at 111 k-points) to 35 s (bands at 1,909 k-points) on 16 vCPUs (AMD EPYC), summing to 2.2 min.", "BoltzTraP2, band interpolation and Boltzmann transport, 5 runs (8 atoms, 6 bands): from 3 s (49 irreducible k-points) to 24 s (1,909 irreducible k-points) on 4 vCPUs (AMD EPYC), summing to 38 s.", "Together these used 38 vCPU-minutes."]}}